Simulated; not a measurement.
{"formula": "HfNiPdSn", "space_group": "F-43m", "property": "Mössbauer parameters", "of": {"nucleus": "119Sn"}, "method": {"name": "r²SCAN", "program": "dft", "known_error": "In our tests its isomer shifts missed 27 measured ones by 0.12 mm/s on average, and its splittings were typically a quarter off, and too large for tin(II)."}, "notes": ["The parameters are for atoms at rest. Velocities are for the γ ray of 23.87 keV.", "The isomer shift is against CaSnO₃ or SnO₂, from the density at the nucleus by a straight line that is fitted to the measured shifts of 27 sites. How well it ranks similar crystals hasn't been tested.", "The values leave out spin–orbit coupling."], "values": {"sites": {"Sn": {"isomer_shift_mm_per_s": 1.26, "quadrupole_splitting_mm_per_s": 0}}}, "structure": {"cell": {"a": 6.41}, "sites": [["Hf", "4a", 0, 0, 0], ["Ni", "4c", 0.25, 0.25, 0.25], ["Pd", "4d", 0.75, 0.75, 0.75], ["Sn", "4b", 0.5, 0.5, 0.5]], "relaxed_in": "r²SCAN", "starting_structure": "a calculated one from the Alexandria database"}, "ground_state": {"method": "r²SCAN", "program": "dft", "energy_above_hull_meV_per_atom": 124, "magnetic_order": "none"}, "notes_on_the_results": {"notes": ["By Löwdin's projections, Sn's valence shell holds 1.28 s and 3.19 p electrons. These counts move charge from anions to cations, so they compare only between sites with like neighbours, and to about 0.03 electron. In a few test crystals an s electron was worth about +3.6 mm/s of shift, and a p electron −0.4."]}, "run_times": {"this_property": ["r²SCAN single point with electric field gradients, 2 runs (4 atoms): 32 s (18×18×18 k-mesh) and 62 s (25×25×25 k-mesh) on 4 vCPUs (Intel Xeon).", "r²SCAN single point (4 atoms, 15×15×15 k-mesh): 22 s on 4 vCPUs (Intel Xeon).", "Together these used 7.7 vCPU-minutes."]}}